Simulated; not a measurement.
{"formula": "K2SiP2", "space_group": "Ibam", "property": "shifts of the vibrations at Γ with pressure", "method": {"name": "harmonic modes at Γ, from force constants by displacements in r²SCAN+rVV10, in cells with 2% less and more volume, with the shape and atoms relaxed", "program": "The DFT code, with our own scripts for the modes and their slopes", "known_error": "In our tests on 14 insulators without moments, half of 62 measured slopes, all under 10 cm⁻¹ per GPa, were met within 0.4, and nine in ten within 1.1."}, "notes": ["A Grüneisen parameter is −d ln ν/d ln V, and a slope is that times the frequency over the bulk modulus, both at zero pressure and 0 K.", "In our tests, two codes' Grüneisen parameters differed by up to 0.15 for lines above 170 cm⁻¹, and mostly by up to 0.4 for those from 90 to 150, and none under 90 was compared. For a line near 90 cm⁻¹ that pressure softens fast, they were −5.9 and −4.4.", "Polar modes are taken at their transverse frequencies.", "The remaining notes are on the crystal's structure and ground state.", "The gap in r²SCAN+rVV10 is typically 20 to 30% too narrow, by our tests."], "structure": {"cell": {"a": 6.805, "b": 12.898, "c": 6.071}, "sites": [["K", "8j", 0.1603, 0.3536, 0], ["Si", "4a", 0, 0, 0.25], ["P", "8j", 0.1666, 0.0968, 0]], "relaxed_in": "r²SCAN+rVV10", "starting_structure": "a calculated one from the Materials Project"}, "values": {"highest_mode_slope_cm-1_per_GPa": 9.6, "highest_mode_gruneisen_parameter": 0.55, "least_gruneisen_parameter_of_modes_from_50_cm-1": 0.09, "modes": [{"frequency_cm-1": 89, "symmetry": "B3g", "allowed_in": "Raman", "gruneisen_parameter": 1.1, "slope_cm-1_per_GPa": 3.4, "kinetic_energy_and_motion": "K 99%"}, {"frequency_cm-1": 94, "symmetry": "B3u", "allowed_in": "infrared", "gruneisen_parameter": 3.1, "slope_cm-1_per_GPa": 10.4, "kinetic_energy_and_motion": "K 88%"}, {"frequency_cm-1": 101, "symmetry": "B1g", "allowed_in": "Raman", "gruneisen_parameter": 1.6, "slope_cm-1_per_GPa": 5.7, "kinetic_energy_and_motion": "K 74%, P 26%"}, {"frequency_cm-1": 103, "symmetry": "Ag", "allowed_in": "Raman", "gruneisen_parameter": 0.7, "slope_cm-1_per_GPa": 2.4, "kinetic_energy_and_motion": "K 79%, P 21%"}, {"frequency_cm-1": 108, "symmetry": "B2u", "allowed_in": "infrared", "gruneisen_parameter": 2.3, "slope_cm-1_per_GPa": 8.8, "kinetic_energy_and_motion": "K 86%"}, {"frequency_cm-1": 111, "symmetry": "Au", "allowed_in": "neither Raman nor infrared", "gruneisen_parameter": 1.2, "slope_cm-1_per_GPa": 4.6, "kinetic_energy_and_motion": "K 100%"}, {"frequency_cm-1": 111, "symmetry": "B1u", "allowed_in": "infrared", "gruneisen_parameter": 1.5, "slope_cm-1_per_GPa": 5.8, "kinetic_energy_and_motion": "K 53%, P 30%, Si 16%"}, {"frequency_cm-1": 111, "symmetry": "B1g", "allowed_in": "Raman", "gruneisen_parameter": 1.5, "slope_cm-1_per_GPa": 5.8, "kinetic_energy_and_motion": "P 51%, K 49%"}, {"frequency_cm-1": 120, "symmetry": "B2g", "allowed_in": "Raman", "gruneisen_parameter": 1.1, "slope_cm-1_per_GPa": 4.8, "kinetic_energy_and_motion": "K 100%"}, {"frequency_cm-1": 135, "symmetry": "B1g", "allowed_in": "Raman", "gruneisen_parameter": 2.3, "slope_cm-1_per_GPa": 11.1, "kinetic_energy_and_motion": "K 77%, P 23%"}, {"frequency_cm-1": 135, "symmetry": "Ag", "allowed_in": "Raman", "gruneisen_parameter": 1.6, "slope_cm-1_per_GPa": 7.3, "kinetic_energy_and_motion": "K 75%, P 25%"}, {"frequency_cm-1": 152, "symmetry": "B3u", "allowed_in": "infrared", "gruneisen_parameter": 1.9, "slope_cm-1_per_GPa": 10.1, "kinetic_energy_and_motion": "K 60%, P 36%"}, {"frequency_cm-1": 164, "symmetry": "B2u", "allowed_in": "infrared", "gruneisen_parameter": 1.1, "slope_cm-1_per_GPa": 6.3, "kinetic_energy_and_motion": "P 52%, K 31%, Si 17%"}, {"frequency_cm-1": 164, "symmetry": "Ag", "allowed_in": "Raman", "gruneisen_parameter": 2.0, "slope_cm-1_per_GPa": 11.6, "kinetic_energy_and_motion": "P 55%, K 45%"}, {"frequency_cm-1": 177, "symmetry": "B2u", "allowed_in": "infrared", "gruneisen_parameter": 1.59, "slope_cm-1_per_GPa": 9.9, "kinetic_energy_and_motion": "P 64%, K 36%"}, {"frequency_cm-1": 203, "symmetry": "B3u", "allowed_in": "infrared", "gruneisen_parameter": 0.96, "slope_cm-1_per_GPa": 6.9, "kinetic_energy_and_motion": "P 82%"}, {"frequency_cm-1": 206, "symmetry": "B2g", "allowed_in": "Raman", "gruneisen_parameter": 0.09, "slope_cm-1_per_GPa": 0.6, "kinetic_energy_and_motion": "P 54%, Si 46%"}, {"frequency_cm-1": 207, "symmetry": "B3g", "allowed_in": "Raman", "gruneisen_parameter": 0.15, "slope_cm-1_per_GPa": 1.1, "kinetic_energy_and_motion": "P 59%, Si 41%"}, {"frequency_cm-1": 298, "symmetry": "B1g", "allowed_in": "Raman", "gruneisen_parameter": 0.29, "slope_cm-1_per_GPa": 3.0, "kinetic_energy_and_motion": "P 68%, Si 31%"}, {"frequency_cm-1": 330, "symmetry": "Au", "allowed_in": "neither Raman nor infrared", "gruneisen_parameter": 0.47, "slope_cm-1_per_GPa": 5.5, "kinetic_energy_and_motion": "P 100%"}, {"frequency_cm-1": 373, "symmetry": "Ag", "allowed_in": "Raman", "gruneisen_parameter": 0.58, "slope_cm-1_per_GPa": 7.6, "kinetic_energy_and_motion": "P 100%; stretches Si–P"}, {"frequency_cm-1": 388, "symmetry": "B3g", "allowed_in": "Raman", "gruneisen_parameter": 0.55, "slope_cm-1_per_GPa": 7.5, "kinetic_energy_and_motion": "Si 59%, P 41%; stretches Si–P"}, {"frequency_cm-1": 392, "symmetry": "B2g", "allowed_in": "Raman", "gruneisen_parameter": 0.59, "slope_cm-1_per_GPa": 8.1, "kinetic_energy_and_motion": "Si 53%, P 46%; stretches Si–P"}, {"frequency_cm-1": 414, "symmetry": "B1u", "allowed_in": "infrared", "gruneisen_parameter": 0.47, "slope_cm-1_per_GPa": 6.8, "kinetic_energy_and_motion": "Si 67%, P 33%; stretches Si–P"}, {"frequency_cm-1": 467, "symmetry": "B3u", "allowed_in": "infrared", "gruneisen_parameter": 0.48, "slope_cm-1_per_GPa": 7.9, "kinetic_energy_and_motion": "Si 61%, P 38%; stretches Si–P"}, {"frequency_cm-1": 484, "symmetry": "B2u", "allowed_in": "infrared", "gruneisen_parameter": 0.52, "slope_cm-1_per_GPa": 8.9, "kinetic_energy_and_motion": "Si 63%, P 37%; stretches Si–P"}, {"frequency_cm-1": 489, "symmetry": "B1g", "allowed_in": "Raman", "gruneisen_parameter": 0.55, "slope_cm-1_per_GPa": 9.6, "kinetic_energy_and_motion": "Si 68%, P 32%; stretches Si–P"}], "bulk_modulus_GPa": 28, "percent_change_of_axes_for_1_percent_of_volume": {"a": 0.44, "b": 0.35, "c": 0.21}}, "ground_state": {"method": "r²SCAN+rVV10", "program": "dft", "energy_above_hull_meV_per_atom": 0, "magnetic_order": "none"}, "notes_on_the_results": {"notes": ["A separate calculation of its harmonic spectrum, by frozen waves, found no imaginary mode at its own wavevectors."]}, "run_times": {"this_property": ["r²SCAN+rVV10 relaxation in a fixed cell, 6 runs (10 atoms, 147 k-points): from 8 s to 11 s (both of those: 3 steps) on 16 vCPUs (AMD EPYC), summing to 56 s.", "r²SCAN+rVV10 finite-difference Γ-point phonons with their ground state, 3 runs (10 atoms, 72 k-points): 19 to 43 s each on 16 vCPUs, summing to 98 s.", "Together these used 41 vCPU-minutes."]}}